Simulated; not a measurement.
{"formula": "YTi2Al5", "space_group": "I4/mmm", "property": "Bader charges", "method": {"name": "r²SCAN, with Bader's analysis of the density", "program": "our DFT code", "known_error": "In our tests on over 100 crystals, our DFT code's and VASP's mean charges of an element differed by 0.01 e in the median, and by about 0.3 e at most, in perchlorates, where our DFT code's match a calculation with all the electrons."}, "notes": ["Sites are numbered by element in the order of the structure's list, and are given only where an element's atoms differ by 0.05 e or more.", "A Bader charge is not an oxidation state: in a salt it's usually smaller, and in an alloy it also counts how the atoms share the space.", "Our own script averages the atoms' charges, and gives any maximum of the density on a bond between two like atoms of a non-metal or metalloid to those atoms.", "Electrons between the atoms, as in an electride, count as an atom's unless the density has a maximum there."], "caution": "The crystal's structure or ground state is in some doubt; see the notes after the results.", "values": {"mean_charges_e": {"Y": 1.25, "Ti": 0.81, "Al": -0.58}, "charges_of_unlike_sites_e": {"Al1": -0.52, "Al2": -0.59}, "mean_basin_volumes_Å3": {"Y": 15.5, "Ti": 13.1, "Al": 19.9}}, "structure": {"cell": {"a": 4.096, "c": 16.853}, "sites": [["Y", "2a", 0, 0, 0], ["Ti", "4e", 0, 0, 0.2427], ["Al", "2b", 0, 0, 0.5], ["Al", "8g", 0, 0.5, 0.1334]], "relaxed_in": "r²SCAN", "starting_structure": "a calculated one from the Alexandria database"}, "ground_state": {"method": "r²SCAN", "program": "our DFT code", "energy_above_hull_meV_per_atom": 76, "magnetic_order": "antiferromagnetic", "kind_of_order_is_decided_in_this_method": false}, "notes_on_the_results": {"notes": ["The remaining notes are on the crystal's structure and ground state.", "The magnetic order is undecided, since the lowest states are too close to rank with confidence. Only some starts reach its moments, and DFT often gives such a metal moments that the real one lacks, so this one's may not be real."]}, "run_times": {"this_property": ["Our DFT code, r²SCAN single point with Bader charges (16 atoms, 288 k-points, spin-polarised): 42 s on 16 vCPUs (AMD EPYC)."]}}